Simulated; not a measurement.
{"formula": "C16H18N4O2", "space_group": "P-1", "property": "Bader charges", "method": {"name": "r²SCAN+rVV10, with Bader's analysis of the density", "program": "our DFT code", "known_error": "In our tests on over 100 crystals, our DFT code's and VASP's mean charges of an element differed by 0.01 e in the median, and by about 0.3 e at most, in perchlorates, where our DFT code's match a calculation with all the electrons."}, "notes": ["Sites are numbered by element in the order of the structure's list, and are given only where an element's atoms differ by 0.05 e or more.", "A Bader charge is not an oxidation state: in a salt it's usually smaller, and in an alloy it also counts how the atoms share the space.", "Our own script averages the atoms' charges, and gives any maximum of the density on a bond between two like atoms of a non-metal or metalloid to those atoms.", "The remaining notes are on the crystal's structure and ground state.", "In a crystal of molecules, the gap in r²SCAN+rVV10 was typically 35 to 45% narrower than by G₀W₀ in our tests."], "values": {"mean_charges_e": {"C": 0.37, "H": 0.1, "O": -1.25, "N": -1.3}, "charges_of_unlike_sites_e": {"C1": -0.04, "C2": 0.55, "C3": 1.54, "C4": 0.55, "C5": -0.01, "C6": -0.04, "C7": 0.37, "C8": 0.02, "H1": 0.06, "H2": 0.0, "H3": 0.06, "H4": 0.09, "H5": 0.08, "H6": 0.07, "H7": 0.49, "H8": 0.0, "H9": 0.04}, "mean_basin_volumes_Å3": {"C": 8.7, "H": 5.8, "O": 18.6, "N": 13.8}}, "structure": {"cell": {"a": 5.197, "b": 7.025, "c": 9.593, "alpha": 82.39, "beta": 76.97, "gamma": 82.19}, "sites": [["C", "2i", 0.0242, 0.2769, 0.3081], ["C", "2i", 0.0234, 0.7588, 0.4021], ["C", "2i", 0.0549, 0.7793, 0.2416], ["C", "2i", 0.203, 0.6511, 0.5985], ["C", "2i", 0.2152, 0.171, 0.5131], ["C", "2i", 0.2371, 0.1851, 0.3656], ["C", "2i", 0.3798, 0.7739, 0.0129], ["C", "2i", 0.3981, 0.5709, 0.9687], ["H", "2i", 0.0329, 0.2934, 0.1932], ["H", "2i", 0.2022, 0.5184, 0.0024], ["H", "2i", 0.2345, 0.8725, 0.9646], ["H", "2i", 0.3711, 0.5718, 0.6381], ["H", "2i", 0.3764, 0.1081, 0.5644], ["H", "2i", 0.4172, 0.1259, 0.2961], ["H", "2i", 0.4552, 0.7557, 0.2232], ["H", "2i", 0.4497, 0.5788, 0.8512], ["H", "2i", 0.4275, 0.1697, 0.0225], ["O", "2i", 0.1405, 0.1996, 0.815], ["N", "2i", 0.2304, 0.672, 0.4558], ["N", "2i", 0.3069, 0.7755, 0.1679]], "relaxed_in": "r²SCAN+rVV10", "starting_structure": "a measured one from the Crystallography Open Database"}, "ground_state": {"method": "r²SCAN+rVV10", "program": "our DFT code", "energy_above_hull_meV_per_atom": 162, "magnetic_order": "none"}, "notes_on_the_results": {"notes": ["The remaining notes are on the crystal's structure and ground state.", "Its volume ends 8% smaller than in the measured structure from which it began. The calculation leaves out thermal and zero-point expansion."]}, "run_times": {"this_property": ["Our DFT code, r²SCAN+rVV10 single point with Bader charges (40 atoms, 126 k-points): 19 s on 16 vCPUs (AMD EPYC)."]}}